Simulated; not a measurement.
{"formula": "YAuAl", "space_group": "Pnma", "property": "Bader charges", "method": {"name": "r²SCAN, with Bader's analysis of the density", "program": "our DFT code", "known_error": "In our tests on over 100 crystals, our DFT code's and VASP's mean charges of an element differed by 0.01 e in the median, and by about 0.3 e at most, in perchlorates, where our DFT code's match a calculation with all the electrons."}, "notes": ["A Bader charge is not an oxidation state: in a salt it's usually smaller, and in an alloy it also counts how the atoms share the space.", "Our own script averages the atoms' charges, and gives any maximum of the density on a bond between two like atoms of a non-metal or metalloid to those atoms.", "Electrons between the atoms, as in an electride, count as an atom's unless the density has a maximum there.", "The values leave out spin–orbit coupling."], "caution": "The crystal's structure or ground state is in some doubt; see the notes after the results.", "values": {"mean_charges_e": {"Y": 1.72, "Au": -2.89, "Al": 1.16}, "mean_basin_volumes_Å3": {"Y": 15.8, "Au": 34.7, "Al": 11.8}}, "structure": {"cell": {"a": 7.199, "b": 4.458, "c": 7.757}, "sites": [["Y", "4c", 0.0072, 0.25, 0.2005], ["Au", "4c", 0.2886, 0.25, 0.9079], ["Al", "4c", 0.1769, 0.25, 0.5798]], "relaxed_in": "r²SCAN", "starting_structure": "a calculated one from the Materials Project"}, "ground_state": {"method": "r²SCAN", "program": "our DFT code", "energy_above_hull_meV_per_atom": 0, "magnetic_order": "none"}, "notes_on_the_results": {"notes": ["The remaining notes are on the crystal's structure and ground state.", "Learned potentials relaxed some other structures of this formula and put them higher, and DFT didn't calculate them, so one may still be lower."]}, "run_times": {"this_property": ["Our DFT code, r²SCAN single point with Bader charges (12 atoms, 360 k-points): 12 s on 16 vCPUs (Intel Xeon)."]}}